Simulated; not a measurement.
{"formula": "Rb3Eu(PO4)2", "space_group": "P-3m1", "property": "magnetic ground state among collinear orders", "method": {"name": "r²SCAN", "program": "dft", "known_error": "On compounds whose moments are Eu's in our tests, it told rightly whether a magnet has a net moment or is an antiferromagnet in 40 of 65, gave a net moment to 25 of the 51 antiferromagnets, and gave moments to all 6 that have no magnetic order. Its competing phases and elements may have used any of our builds. Put on one zero, their energies agreed within 0.13 meV per atom in nine of ten, but about one magnetic run in fifty ended in another state."}, "notes": ["The moments are spins alone, and a site's is that within a sphere whose radius is about 0.4 of its atom's shortest bond.", "r²SCAN puts Eu's filled 4f levels too high, which narrows the gap of a compound of divalent Eu or closes it, and its volume can be 5% too small. It also binds trivalent Eu too weakly, by about 0.6 eV for each Eu atom beyond its usual error, in our test against measurement.", "Beside the open 4f shell of trivalent Ce, Eu or Yb, the gap in r²SCAN usually opens at the 4f levels, and was 4 to 8 times too narrow in our tests on five oxides."], "caution": "Some of these results are doubtful; see the notes after them.", "structure": {"cell": {"a": 5.796, "c": 8.001}, "sites": [["Rb", "1a", 0, 0, 0], ["Rb", "2d", "1/3", "2/3", 0.2614], ["Eu", "1b", 0, 0, 0.5], ["P", "2d", "1/3", "2/3", 0.7333], ["O", "2d", "1/3", "2/3", 0.9222], ["O", "6i", 0.188, 0.812, 0.6656]], "relaxed_in": "r²SCAN", "starting_structure": "a guess, made by putting other elements into another crystal's structure, and relaxing or resizing it with learned potentials"}, "values": {"magnetic_order": "ferromagnetic", "kind_of_order_is_decided_in_this_method": false, "net_moment_μB_per_formula_unit": 6.0, "magnetisation_T": 0.3, "site_moments_μB": {"Eu": 5.98}, "list_of_orders": [{"order": "parallel spins", "energy_meV_per_magnetic_atom": 0}, {"order": "spins opposed in none of the Eu–Eu pairs at 5.80 Å and all at 8.00 Å", "energy_meV_per_magnetic_atom": 0.0}, {"order": "spins opposed in 2/3 of the Eu–Eu pairs at 5.80 Å and all at 8.00 Å", "energy_meV_per_magnetic_atom": 0.2}, {"order": "spins opposed in 2/3 of the Eu–Eu pairs at 5.80 Å and none at 8.00 Å", "energy_meV_per_magnetic_atom": 0.2}]}, "ground_state": {"method": "r²SCAN", "program": "dft", "energy_above_hull_meV_per_atom": 0}, "notes_on_the_results": {"notes": ["By their coarse meshes of k-points, the list's energies can be several meV off.", "The lowest orders that were compared lie within 1 meV per magnetic atom of each other, so in this method the crystal would order only below about 10 K, if at all, unless other pairs of spins couple more strongly.", "Its Eu has a moment of about 6 μB, which marks it as trivalent, or nearly so. The real trivalent ion has no moment in its ground state, since its orbital moment, which is left out here, cancels its spin. r²SCAN also puts its one empty majority-spin 4f level at or just above the Fermi level, which closes any real gap or makes it far too narrow.", "The magnetic order is undecided, since the lowest states are too close to rank with confidence. One of them has opposed spins and no net moment, and the values are for another.", "This is the lowest state found from four collinear starts. The list's distances and energies, per Eu, are from rougher runs with fewer k-points, on the structure relaxed from parallel spins. With the full k-points, and relaxed only where that promised a gain, the best other state lies within 0.1 meV per Eu of it. In the rougher runs, an opposed order at +0.2 meV per Eu has a gap in r²SCAN that is 0.13 eV wider than parallel spins'."]}}